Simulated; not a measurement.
{"formula": "Tl6PbCl8", "space_group": "R-3", "property": "electric field gradients and quadrupole couplings", "method": {"name": "r²SCAN+rVV10", "program": "dft", "known_error": "In our tests on 74 crystals, 83 quadrupole couplings of various elements lay typically 10% from the measured ones, and within 25% four times in five, though small ones can be far off."}, "notes": ["The gradients are for atoms at rest. Vzz is the tensor's principal value of largest size. A coupling is the size of eQVzz/h, for the isotope's tabulated quadrupole moment Q (Stone, IAEA, INDC(NDS)-0833, 2021). A site's number counts its element's sites in the structure's order.", "Spin–orbit coupling is left out, which can move the gradients at and beside Tl and Pb. In our tests it moved some heavy elements' by next to nothing, and Bi's in Bi₂Se₃ by over half.", "We haven't compared a gradient at Tl and Pb with measurement, so the known error doesn't cover it.", "The remaining notes are on the crystal's structure and ground state.", "Without spin–orbit coupling, the gap in r²SCAN+rVV10 of a halide of Tl or Pb is typically about 10% too narrow.", "With spin–orbit coupling a gap in r²SCAN+rVV10 is usually too narrow, so it needn't be nearer the real one than the gap without."], "structure": {"cell": {"a": 9.352, "c": 18.593}, "sites": [["Tl", "18f", 0.0148, 0.4043, 0.92], ["Pb", "3a", 0, 0, 0], ["Cl", "6c", 0, 0, 0.33], ["Cl", "18f", 0.0018, 0.2545, 0.0866]], "relaxed_in": "r²SCAN+rVV10", "starting_structure": "a calculated one from the Alexandria database"}, "values": {"sites": {"Tl": {"Vzz_1e21_V_per_m2": 3.29, "asymmetry": 0.74}, "Pb": {"Vzz_1e21_V_per_m2": 2.1, "asymmetry": 0.0}, "Cl1": {"Vzz_1e21_V_per_m2": -0.85, "asymmetry": 0.0, "Vzz_axis": "along c", "isotope": "35Cl", "quadrupole_coupling_size_MHz": 1.68, "highest_NQR_line_MHz": 0.842}, "Cl2": {"Vzz_1e21_V_per_m2": 4.21, "asymmetry": 0.22, "Vzz_axis": "towards a neighbouring Pb", "isotope": "35Cl", "quadrupole_coupling_size_MHz": 8.31, "highest_NQR_line_MHz": 4.19}}}, "ground_state": {"method": "r²SCAN+rVV10", "program": "dft", "energy_above_hull_meV_per_atom": 42, "magnetic_order": "none"}, "notes_on_the_results": {"notes": ["By Löwdin's projections, Cl1's p orbital along the axis of Vzz holds 1.85 electrons, and the two across it 1.81 each on average; Cl2's p orbital along the axis of Vzz holds 1.76 electrons, and the two across it 1.84 each on average. These counts move charge from anions to cations, so they compare only between sites with like neighbours, and to about 0.03 electron. In our tests an imbalance of under 0.2 electron followed the gradient poorly."]}, "run_times": {"this_property": ["r²SCAN+rVV10 single point with electric field gradients (15 atoms, 80 k-points): 8 s on 16 vCPUs (Intel Xeon).", "r²SCAN+rVV10 single point (15 atoms, 80 k-points): 17 s on 16 vCPUs (Intel Xeon).", "Together these used 6.7 vCPU-minutes."]}}